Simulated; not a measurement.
{"material": "amorphous Si₈₂Al₉Sr₉ oxide", "family": "silicate glasses and oxynitrides", "design": {"base": "Si", "second": "Sr", "second_percent": 9, "third": "Al", "third_percent": 9, "fourth": null, "fourth_percent": 0, "nitrogen": 0}, "nominal_atomic_percent": {"Al": 3.14, "O": 65.1, "Si": 28.62, "Sr": 3.14}, "method": "One cell of this glass, which learned potentials quenched from the melt and DFT then relaxed. One cell's values scatter about the glass's. Springs kept the hot anions from pairing. So fast a quench leaves more disorder than a real glass has, and the composition may really crystallise or unmix. VASP then calculated the cells in r²SCAN+rVV10 at one k-point, without spin. A cell counts as relaxed if no force is over 0.15 eV/Å. A learned potential proposes how the ions follow a strain or a field, and directions in which it slides are pinned. That can leave one cell's modulus a fifth too high. The moduli are Voigt's averages, an upper bound. Neighbours are counted within 1.32 times the cation's usual distance to its three nearest anions, and their means are over the cations. The mean bond length averages each kind of bond's median. The formation energy is from the elements' crystals and molecules, whose runs had their own cutoff and k-meshes, with no correction. The electrons' responses are plain r²SCAN's. The spectrum is of independent electrons on a finer mesh, with the empty bands raised by HSE06's shift. Tauc's line is fitted where α is 30,000 to 200,000 per cm, and no gap is given where it ends well below the cells' lowest transitions. The index is at 633 nm, from ε∞ in a finite field, with that spectrum's dispersion.", "check_against_measurements": {"summary": "Against measurements on dense films and bulk glasses of oxides and oxynitrides, this method's mean error, and its root-mean-square error in a change, were: density 1% low and 5% (45 cases); Young's modulus 18% low and 21% (29 cases); index 1% high and 3% (34 cases); dielectric constant κ 3% low and 37% (76 cases); Tauc gap 13% low and 23% (31 cases, and 1 with no value). Over amorphous materials of all sorts, they were 1% high and 2% for 50 bond lengths, and 1% high and 13% for 53 coordination numbers. No formation energy or thermal conductivity was compared.", "properties": {"density": {"bar": "met", "least_change_taken_as_resolved": "12%"}, "Young's modulus": {"bar": "missed, with an error in a change of 21% (23% among films), against a bar of 11% and 64% for predicting no change", "least_change_taken_as_resolved": "26%"}, "refractive index": {"bar": "missed, with an error in a change of 4.1% among films, against a bar of 3.5% and 19% for predicting no change", "least_change_taken_as_resolved": "7%"}, "dielectric constant κ": {"bar": "missed, with an error in a change of 37% (45% among films), against a bar of 15% and 90% for predicting no change", "least_change_taken_as_resolved": "57%"}, "Tauc gap": {"bar": "missed, with an error in a change of 23%, against a bar of 9% and 39% for predicting no change", "least_change_taken_as_resolved": "26%"}, "mean bond length": {"bar": "missed, with an error in a change of 2.7% among films, against a bar of 2% and 22% for predicting no change", "least_change_taken_as_resolved": "4%"}, "mean coordination number": {"bar": "missed, with an error in a change of 13% (15% among films), against a bar of 10% and 69% for predicting no change", "least_change_taken_as_resolved": "17%"}}}, "atoms_in_the_cell": {"Al": 4, "O": 67, "Si": 29, "Sr": 3}, "density_g_per_cm3": 2.467, "youngs_modulus_gpa": 69.297, "mean_coordination": 4.139, "mean_bond_length_angstrom": 1.75, "formation_energy_ev_per_atom": -3.031, "bulk_modulus_gpa": 42.853, "shear_modulus_gpa": 28.158, "failures": [], "structure_from_the_learned_potential": {"cubic_cell_side_angstrom": 11.512, "positions_angstrom": {"Al": [[9.997, 10.45, 4.577], [0.773, 0.837, 4.566], [0.194, 10.591, 2.1], [9.331, 11.318, 9.742]], "O": [[2.241, 2.358, 1.135], [8.771, 7.79, 0.822], [4.123, 2.808, 2.906], [0.767, 8.833, 7.471], [3.957, 11.339, 5.685], [9.926, 8.175, 8.047], [7.834, 6.003, 2.561], [8.99, 3.714, 8.553], [2.354, 6.294, 6.486], [7.401, 10.76, 6.488], [10.726, 9.597, 1.057], [2.838, 9.023, 5.636], [8.883, 9.863, 10.622], [6.683, 10.01, 1.826], [0.02, 10.859, 3.867], [2.838, 4.834, 1.835], [9.604, 4.09, 5.512], [3.272, 5.756, 8.99], [6.492, 4.305, 5.736], [10.232, 9.636, 6.03], [10.367, 0.646, 10.908], [3.234, 4.863, 4.424], [9.215, 0.473, 5.008], [1.837, 10.171, 1.835], [6.796, 8.576, 8.278], [3.983, 3.285, 8.949], [4.737, 2.511, 6.415], [2.565, 3.786, 6.765], [5.333, 5.094, 2.817], [7.141, 1.839, 5.527], [5.517, 10.792, 8.36], [2.863, 1.374, 7.787], [5.713, 7.637, 2.315], [8.958, 9.861, 3.301], [1.326, 0.206, 6.091], [5.413, 9.188, 6.138], [4.62, 9.636, 3.656], [3.823, 0.411, 1.73], [6.136, 6.119, 9.287], [6.706, 2.757, 7.96], [11.334, 2.244, 4.992], [8.488, 6.783, 9.503], [2.259, 4.194, 10.805], [7.482, 6.389, 7.03], [8.286, 1.214, 9.397], [10.883, 3.624, 10.274], [7.138, 3.641, 10.301], [11.352, 3.487, 7.521], [4.81, 4.717, 10.946], [11.25, 0.759, 1.792], [6.999, 0.006, 3.822], [2.681, 10.445, 7.886], [2.81, 10.865, 10.949], [4.899, 6.117, 6.845], [7.009, 5.867, 0.207], [10.663, 7.842, 10.561], [0.361, 4.228, 1.096], [9.54, 5.247, 0.578], [8.588, 0.434, 1.632], [0.666, 4.69, 5.261], [10.789, 5.756, 8.813], [2.108, 1.295, 3.593], [10.581, 10.733, 8.532], [4.293, 9.456, 1.034], [9.694, 2.696, 0.998], [3.334, 8.048, 8.041], [6.347, 6.663, 4.658]], "Si": [[10.056, 7.131, 9.246], [2.313, 9.01, 7.178], [3.523, 6.489, 7.584], [10.517, 4.155, 8.749], [3.06, 1.672, 2.397], [8.346, 6.261, 1.018], [11.066, 3.612, 5.853], [7.256, 7.026, 8.494], [3.574, 2.786, 7.478], [6.319, 6.349, 3.075], [7.865, 10.804, 2.606], [10.483, 3.963, 0.312], [6.346, 5.044, 10.527], [6.308, 5.876, 6.055], [2.187, 4.902, 5.654], [6.292, 9.889, 7.342], [3.578, 4.494, 9.938], [1.925, 3.917, 0.861], [3.097, 10.64, 1.005], [9.762, 8.845, 0.03], [4.237, 9.79, 5.208], [7.832, 2.726, 9.109], [3.888, 4.406, 3.012], [5.346, 9.204, 2.264], [7.645, 0.309, 5.295], [2.756, 0.126, 6.748], [9.964, 1.053, 0.911], [6.305, 2.863, 6.433], [10.745, 9.447, 7.498]], "Sr": [[9.033, 2.742, 3.796], [1.116, 0.445, 9.682], [4.512, 9.479, 9.919]]}}, "structure_relaxed_by_dft": {"cubic_cell_side_angstrom": 11.495, "positions_angstrom": {"Al": [[9.985, 10.414, 4.561], [0.772, 0.823, 4.562], [0.199, 10.582, 2.099], [9.321, 11.31, 9.722]], "O": [[2.225, 2.351, 1.16], [8.76, 7.789, 0.823], [4.128, 2.805, 2.911], [0.767, 8.81, 7.488], [3.952, 11.32, 5.667], [9.898, 8.167, 8.039], [7.826, 5.998, 2.563], [8.969, 3.732, 8.556], [2.345, 6.286, 6.479], [7.404, 10.725, 6.473], [10.714, 9.593, 1.061], [2.826, 9.006, 5.621], [8.876, 9.857, 10.608], [6.662, 10.013, 1.813], [0.026, 10.831, 3.86], [2.83, 4.829, 1.837], [9.566, 4.049, 5.521], [3.264, 5.74, 8.978], [6.491, 4.306, 5.711], [10.234, 9.61, 6.012], [10.361, 0.647, 10.89], [3.22, 4.852, 4.424], [9.215, 0.46, 4.992], [1.839, 10.171, 1.829], [6.771, 8.558, 8.27], [3.994, 3.277, 8.936], [4.737, 2.511, 6.392], [2.557, 3.778, 6.762], [5.318, 5.101, 2.819], [7.151, 1.833, 5.537], [5.502, 10.792, 8.319], [2.867, 1.369, 7.771], [5.711, 7.631, 2.295], [8.93, 9.843, 3.294], [1.315, 0.193, 6.091], [5.406, 9.164, 6.115], [4.604, 9.618, 3.635], [3.834, 0.414, 1.722], [6.132, 6.078, 9.264], [6.693, 2.783, 7.951], [11.322, 2.234, 4.981], [8.477, 6.773, 9.502], [2.251, 4.165, 10.791], [7.485, 6.383, 7.02], [8.28, 1.219, 9.38], [10.87, 3.616, 10.262], [7.126, 3.624, 10.313], [11.331, 3.461, 7.518], [4.795, 4.71, 10.947], [11.224, 0.767, 1.808], [6.989, 0.018, 3.819], [2.685, 10.424, 7.874], [2.801, 10.874, 10.92], [4.898, 6.101, 6.835], [6.991, 5.873, 0.212], [10.66, 7.84, 10.546], [0.353, 4.228, 1.104], [9.521, 5.247, 0.565], [8.571, 0.436, 1.622], [0.646, 4.68, 5.265], [10.783, 5.753, 8.798], [2.121, 1.272, 3.606], [10.561, 10.723, 8.51], [4.277, 9.442, 1.014], [9.671, 2.696, 0.993], [3.34, 8.035, 8.024], [6.343, 6.675, 4.653]], "Si": [[10.042, 7.123, 9.236], [2.308, 8.988, 7.169], [3.521, 6.472, 7.574], [10.504, 4.151, 8.739], [3.067, 1.665, 2.407], [8.332, 6.26, 1.018], [11.038, 3.593, 5.853], [7.244, 7.009, 8.489], [3.579, 2.781, 7.464], [6.309, 6.351, 3.072], [7.844, 10.795, 2.598], [10.464, 3.963, 0.312], [6.332, 5.029, 10.524], [6.309, 5.875, 6.044], [2.171, 4.893, 5.651], [6.281, 9.868, 7.322], [3.571, 4.479, 9.929], [1.917, 3.908, 0.867], [3.097, 10.636, 0.99], [9.754, 8.839, 0.033], [4.227, 9.77, 5.187], [7.815, 2.732, 9.104], [3.881, 4.403, 3.012], [5.33, 9.194, 2.241], [7.643, 0.304, 5.292], [2.754, 0.122, 6.734], [9.947, 1.055, 0.908], [6.304, 2.868, 6.418], [10.729, 9.431, 7.488]], "Sr": [[9.029, 2.715, 3.773], [1.119, 0.453, 9.647], [4.49, 9.484, 9.885]]}}, "run_times": ["melt and quench on the learned potential PET-MAD-S 1.6 (with VASP's single points, to correct its pressure), 6 runs (98 to 103 atoms): 4,877 to 6,421 s each on 4 vCPUs (AMD EPYC).", "r²SCAN+rVV10 relaxation in VASP, 6 runs (98 to 103 atoms): 148 to 452 s each on 16 vCPUs (AMD EPYC, Intel Xeon).", "r²SCAN response to a field in VASP, 4 runs (98 to 103 atoms): 1,040 to 1,804 s each on 16 vCPUs (AMD EPYC).", "r²SCAN+rVV10 force constants in VASP, 4 runs (98 to 103 atoms): 420 to 1,014 s each on 16 vCPUs (AMD EPYC, Intel Xeon).", "r²SCAN+rVV10 elastic constants in VASP, 6 runs (98 to 103 atoms): 648 to 1,150 s each on 16 vCPUs (AMD EPYC, Intel Xeon).", "HSE06 levels in VASP, 4 runs (98 to 103 atoms): 115 to 216 s each on 16 vCPUs (AMD EPYC, Intel Xeon).", "r²SCAN optical spectrum in VASP, 4 runs (98 to 103 atoms): 339 to 743 s each on 16 vCPUs (AMD EPYC, Intel Xeon).", "r²SCAN response to a field in VASP (again, by damped steps, as the Born charges had missed their sum rule) (103 atoms): 2,386 s on 16 vCPUs (AMD EPYC)."]}